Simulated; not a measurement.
{"formula": "ZrPd2Pt5", "space_group": "Fmmm", "property": "electric field gradients and quadrupole couplings", "method": {"name": "r²SCAN", "program": "our DFT code", "known_error": "These runs use's own PAW data, which differ from the ground state's."}, "notes": ["The gradients are for atoms at rest. Vzz is the tensor's principal value of largest size. A coupling is the size of eQVzz/h, for the isotope's tabulated quadrupole moment Q (Stone, IAEA, INDC(NDS)-0833, 2021). A site's number counts its element's sites in the structure's order.", "Spin–orbit coupling is left out, which can move the gradients at and beside Pt. In our tests it moved some heavy elements' by next to nothing, and Bi's in Bi₂Se₃ by over half."], "caution": "Some of these results are doubtful; see the notes after them.", "structure": {"cell": {"a": 5.61, "b": 7.936, "c": 11.296}, "sites": [["Zr", "4a", 0, 0, 0], ["Pd", "8i", 0, 0, 0.2522], ["Pt", "4b", 0, 0, 0.5], ["Pt", "16j", 0.25, 0.25, 0.1256]], "relaxed_in": "r²SCAN", "starting_structure": "a calculated one from the Alexandria database"}, "values": {"sites": {"Zr": {"Vzz_1e21_V_per_m2": -2.55, "asymmetry": 0.43, "isotope": "91Zr", "quadrupole_coupling_size_MHz": 10.8, "highest_NQR_line_MHz": 3.14}, "Pd": {"Vzz_1e21_V_per_m2": 0.8, "asymmetry": 0.32, "isotope": "105Pd", "quadrupole_coupling_size_MHz": 12.8, "highest_NQR_line_MHz": 3.76}, "Pt1": {"Vzz_1e21_V_per_m2": 18.3, "asymmetry": 0.42, "Vzz_axis": "along a (towards a neighbouring Zr)"}, "Pt2": {"Vzz_1e21_V_per_m2": 6.58, "asymmetry": 0.02, "Vzz_axis": "at 72° to its shortest bond (to Pd)"}}}, "ground_state": {"method": "r²SCAN", "program": "our DFT code", "energy_above_hull_meV_per_atom": 34, "magnetic_order": "none"}, "notes_on_the_results": {"notes": ["By Löwdin's projections in our DFT code, Pt1's d orbitals hold 8.97 electrons, and dxy + dx²−y² − (dxz + dyz)/2 − dz² is +0.07, with z along the axis of Vzz; Pt2's d orbitals hold 8.98 electrons, and dxy + dx²−y² − (dxz + dyz)/2 − dz² is −0.03, with z along the axis of Vzz. These counts move charge from anions to cations, so they compare only between sites with like neighbours, and to about 0.03 electron. A positive imbalance makes Vzz more positive, but uneven p orbitals, which aren't counted, often outweigh it.", "The gradient at Pd, Pt1 and Pt2 is what is left of large parts that cancel. In our repeats of gradients over 0.3 × 10²¹ V/m² that passed our other checks, our DFT code's and VASP's sizes differed by over a quarter at 3 of 36 sites of Pd.", "At Zr and Pd, a coarser mesh of k-points may change the gradient by up to a quarter, or by 0.04 × 10²¹ V/m² where it is small.", "We haven't compared a gradient at Pt1 and Pt2 with measurement, so the known error doesn't cover it.", "The remaining notes are on the crystal's structure and ground state.", "The crystal lies 34 meV per atom above another structure of this formula, one built by analogy with a form of TaPd₂Pt₅, in space group I4/mmm."]}, "run_times": {"this_property": ["Our DFT code, r²SCAN single point with electric field gradients (8 atoms, 3,456 k-points): 64 s on 4 vCPUs (Intel Xeon).", "Our DFT code, r²SCAN single point with electric field gradients on a coarser k-mesh as a check (8 atoms, 1,536 k-points): 88 s on 4 vCPUs (Intel Xeon).", "Our DFT code, r²SCAN single point (8 atoms, 800 k-points): 52 s on 4 vCPUs (Intel Xeon).", "Together these used 14 vCPU-minutes."]}}